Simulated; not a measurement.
{"formula": "Ca5Al2N4", "space_group": "Cmce", "property": "magnetic moments under pressure", "method": {"name": "r²SCAN, from cells of slightly less and more volume with the shape and atoms relaxed, at 0 K", "program": "dft", "known_error": "In our tests of r²SCAN on three strongly magnetic metals, the net moment's fall with pressure was within 12% of the measured one in two of them, but three times too small in YFe₂, and in 29 crystals whose d ln m/d ln V was 1 or more, another meta-GGA found no magnetic order in half, and typically differed by a factor of two in the rest."}, "notes": ["The remaining notes are on the crystal's structure and ground state.", "r²SCAN can give a metal moments that are too large, or that the real one lacks, and can choose the wrong order."], "caution": "The crystal's structure or ground state is in some doubt; see the notes after the results.", "structure": {"cell": {"a": 4.848, "b": 11.107, "c": 14.408}, "sites": [["Ca", "4a", 0, 0, 0], ["Ca", "8f", 0, 0.1152, 0.3271], ["Ca", "8f", 0, 0.2285, 0.5794], ["Al", "8f", 0, 0.0902, 0.8141], ["N", "8f", 0, 0.0752, 0.1579], ["N", "8f", 0, 0.1933, 0.9163]], "relaxed_in": "r²SCAN", "starting_structure": "a guess, made by putting other elements into another crystal's structure, and relaxing or resizing it with learned potentials"}, "values": {"log_moment_slope_with_log_volume": 1.31, "hydrostatic_bulk_modulus_GPa": 74.7}, "ground_state": {"method": "r²SCAN", "program": "dft", "energy_above_hull_meV_per_atom": 41, "magnetic_order": "ferromagnetic", "kind_of_order_is_decided_in_this_method": false}, "notes_on_the_results": {"notes": ["With 2% less and more volume (steps of 0.02 in ln V), and the shape and atoms relaxed, in the same magnetic order, the pressure changes by +1.56 and −1.43 GPa, which is a bulk modulus of 74.7 GPa. Each 1% of volume changes a by 0.31%, b by 0.31% and c by 0.38%.", "The integral of the spin density's size, which is 0.09 μB per atom, changes by −2.81% when squeezed and by +2.45% when stretched, so d ln m/d ln V is 1.31. The net moment changes by −0.026 and +0.022 μB per formula unit.", "The remaining notes are on the crystal's structure and ground state.", "The magnetic order is undecided, since a rougher run with opposed spins, which are slight within the atomic spheres, ended near or below parallel spins and wasn't followed up."]}, "run_times": {"this_property": ["r²SCAN relaxation in a fixed cell, 6 runs (22 atoms, 240 k-points, spin-polarised): from 39 s (2 steps) to 2.6 min (4 steps) on 16 vCPUs, summing to 8.3 min."]}}